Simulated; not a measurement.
{"series": "Ag adatoms on Cu(110), under strain", "what_changes": "the biaxial strain", "about": "These values are gathered from the members' own records, and the series may have further members that aren't given here. A pair of members is compared in the methods that have both. The methods disagree on it if two put it in opposite orders, each by more than any stated margin, and it's otherwise too close to tell if one is within that margin. Signs are counted likewise. A percentage is null where the mean size is within the margin. Agreement between methods doesn't show that they're right.", "quantities": [{"quantity": "barrier for hopping, in the easiest direction, in eV", "methods_and_checks": [{"for": ["3% of biaxial compression", "1.5% of biaxial compression", "1.5% of biaxial tension", "3% of biaxial tension"], "about": "Plane-wave PAW in the DFT code. Sites and paths were searched on a learned potential that was corrected to each member's first method, and were converged in every semilocal one, while any hybrid's values are single points. A barrier for hopping is the highest saddle on the lowest route that was found from the adatom's lowest site to a copy of it, less that site's energy. On flat faces, mostly of metals, r²SCAN+rVV10's barriers have a median error of 26% against 87 measurements, which misses our mark of 20%. No strained, capped, alloyed or partly covered metal was among them."}, {"for": ["no strain"], "about": "Plane-wave PAW in the DFT code. Sites and paths were searched on a learned potential that was corrected to each member's first method, and were converged in every semilocal one, while any hybrid's values are single points. A barrier for hopping is the highest saddle on the lowest route that was found from the adatom's lowest site to a copy of it, less that site's energy. On flat faces, mostly of metals, r²SCAN+rVV10's barriers have a median error of 26% against 87 measurements, which misses our mark of 20%."}], "members": [{"member": "3% of biaxial compression", "r²SCAN+rVV10": 0.28, "PBEsol": 0.295, "RPBE": 0.232}, {"member": "1.5% of biaxial compression", "r²SCAN+rVV10": 0.287, "PBEsol": 0.303, "RPBE": 0.238}, {"member": "no strain", "r²SCAN+rVV10": 0.281, "PBEsol": 0.297, "RPBE": 0.234}, {"member": "1.5% of biaxial tension", "r²SCAN+rVV10": 0.272, "PBEsol": 0.287, "RPBE": 0.226}, {"member": "3% of biaxial tension", "r²SCAN+rVV10": 0.257, "PBEsol": 0.271, "RPBE": 0.214}], "agreement": {"margin": 0.02, "all methods": {"on_each_member's_sign": {"agree": 5, "disagree": 0}, "on_each_pair's_order": {"agree": 1, "disagree": 0, "too_close_to_tell": 9}}, "PBEsol against r²SCAN+rVV10": {"on_each_member's_sign": {"agree": 5, "disagree": 0}, "on_each_pair's_order": {"agree": 3, "disagree": 0, "too_close_to_tell": 7}, "mean_difference": 0.0152, "mean_absolute_difference_as_percent_of_the_mean_size": 5.5, "mean_absolute_difference_in_changes_between_members_as_percent_of_their_mean_size": null}, "RPBE against r²SCAN+rVV10": {"on_each_member's_sign": {"agree": 5, "disagree": 0}, "on_each_pair's_order": {"agree": 1, "disagree": 0, "too_close_to_tell": 9}, "mean_difference": -0.0466, "mean_absolute_difference_as_percent_of_the_mean_size": 16.9, "mean_absolute_difference_in_changes_between_members_as_percent_of_their_mean_size": null}}}, {"quantity": "barrier for hopping, in any other direction, in eV", "methods_and_checks": [{"for": ["3% of biaxial compression", "1.5% of biaxial compression", "1.5% of biaxial tension", "3% of biaxial tension"], "about": "Plane-wave PAW in the DFT code. Sites and paths were searched on a learned potential that was corrected to each member's first method, and were converged in every semilocal one, while any hybrid's values are single points. A barrier for hopping is the highest saddle on the lowest route that was found from the adatom's lowest site to a copy of it, less that site's energy. On flat faces, mostly of metals, r²SCAN+rVV10's barriers have a median error of 26% against 87 measurements, which misses our mark of 20%. No strained, capped, alloyed or partly covered metal was among them."}, {"for": ["no strain"], "about": "Plane-wave PAW in the DFT code. Sites and paths were searched on a learned potential that was corrected to each member's first method, and were converged in every semilocal one, while any hybrid's values are single points. A barrier for hopping is the highest saddle on the lowest route that was found from the adatom's lowest site to a copy of it, less that site's energy. On flat faces, mostly of metals, r²SCAN+rVV10's barriers have a median error of 26% against 87 measurements, which misses our mark of 20%."}], "members": [{"member": "3% of biaxial compression", "r²SCAN+rVV10": 0.911, "PBEsol": 0.94, "RPBE": 0.649}, {"member": "1.5% of biaxial compression", "r²SCAN+rVV10": 1.002, "PBEsol": 1.025, "RPBE": 0.718}, {"member": "no strain", "r²SCAN+rVV10": 1.055, "PBEsol": 1.075, "RPBE": 0.754}, {"member": "1.5% of biaxial tension", "r²SCAN+rVV10": 1.054, "PBEsol": 1.075, "RPBE": 0.762}, {"member": "3% of biaxial tension", "r²SCAN+rVV10": 1.035, "PBEsol": 1.058, "RPBE": 0.758}], "agreement": {"margin": 0.02, "all methods": {"on_each_member's_sign": {"agree": 5, "disagree": 0}, "on_each_pair's_order": {"agree": 7, "disagree": 0, "too_close_to_tell": 3}}, "PBEsol against r²SCAN+rVV10": {"on_each_member's_sign": {"agree": 5, "disagree": 0}, "on_each_pair's_order": {"agree": 7, "disagree": 0, "too_close_to_tell": 3}, "mean_difference": 0.0232, "mean_absolute_difference_as_percent_of_the_mean_size": 2.3, "mean_absolute_difference_in_changes_between_members_as_percent_of_their_mean_size": 5.9}, "RPBE against r²SCAN+rVV10": {"on_each_member's_sign": {"agree": 5, "disagree": 0}, "on_each_pair's_order": {"agree": 7, "disagree": 0, "too_close_to_tell": 3}, "mean_difference": -0.283, "mean_absolute_difference_as_percent_of_the_mean_size": 28.0, "mean_absolute_difference_in_changes_between_members_as_percent_of_their_mean_size": 27.4}}}, {"quantity": "barrier for exchange with a surface atom, in eV", "methods_and_checks": [{"for": ["3% of biaxial compression", "1.5% of biaxial compression", "1.5% of biaxial tension", "3% of biaxial tension"], "about": "Plane-wave PAW in the DFT code. Sites and paths were searched on a learned potential that was corrected to each member's first method, and were converged in every semilocal one, while any hybrid's values are single points. In an exchange the adatom takes a surface atom's place, and that atom becomes the adatom. On flat faces, mostly of metals, r²SCAN+rVV10's barriers have a median error of 26% against 87 measurements, which misses our mark of 20%. No strained, capped, alloyed or partly covered metal was among them."}, {"for": ["no strain"], "about": "Plane-wave PAW in the DFT code. Sites and paths were searched on a learned potential that was corrected to each member's first method, and were converged in every semilocal one, while any hybrid's values are single points. In an exchange the adatom takes a surface atom's place, and that atom becomes the adatom. On flat faces, mostly of metals, r²SCAN+rVV10's barriers have a median error of 26% against 87 measurements, which misses our mark of 20%."}], "members": [{"member": "3% of biaxial compression", "r²SCAN+rVV10": 0.317, "PBEsol": 0.317, "RPBE": 0.293}, {"member": "1.5% of biaxial compression", "r²SCAN+rVV10": 0.383, "PBEsol": 0.39, "RPBE": 0.348}, {"member": "no strain", "r²SCAN+rVV10": 0.437, "PBEsol": 0.446, "RPBE": 0.395}, {"member": "1.5% of biaxial tension", "r²SCAN+rVV10": 0.476, "PBEsol": 0.484, "RPBE": 0.428}, {"member": "3% of biaxial tension", "r²SCAN+rVV10": 0.495, "PBEsol": 0.501, "RPBE": 0.442}], "agreement": {"margin": 0.02, "all methods": {"on_each_member's_sign": {"agree": 5, "disagree": 0}, "on_each_pair's_order": {"agree": 9, "disagree": 0, "too_close_to_tell": 1}}, "PBEsol against r²SCAN+rVV10": {"on_each_member's_sign": {"agree": 5, "disagree": 0}, "on_each_pair's_order": {"agree": 9, "disagree": 0, "too_close_to_tell": 1}, "mean_difference": 0.006, "mean_absolute_difference_as_percent_of_the_mean_size": 1.4, "mean_absolute_difference_in_changes_between_members_as_percent_of_their_mean_size": 4.5}, "RPBE against r²SCAN+rVV10": {"on_each_member's_sign": {"agree": 5, "disagree": 0}, "on_each_pair's_order": {"agree": 9, "disagree": 0, "too_close_to_tell": 1}, "mean_difference": -0.0404, "mean_absolute_difference_as_percent_of_the_mean_size": 9.6, "mean_absolute_difference_in_changes_between_members_as_percent_of_their_mean_size": 15.8}}}, {"quantity": "adsorption energy, in eV", "methods_and_checks": ["Plane-wave PAW in the DFT code. Sites and paths were searched on a learned potential that was corrected to each member's first method, and were converged in every semilocal one, while any hybrid's values are single points. An adsorption energy is from the clean slab and the free atom, and is negative where the atom binds. Against 26 measured adsorption energies of metal atoms, nearly all on metals, r²SCAN+rVV10's median error is 26% (0.53 eV; always guessing the measured median gives 15%), and it binds too strongly in 21. That misses our mark of 10%."], "members": [{"member": "3% of biaxial compression", "r²SCAN+rVV10": -3.036, "PBEsol": -2.982, "RPBE": -2.055}, {"member": "1.5% of biaxial compression", "r²SCAN+rVV10": -3.028, "PBEsol": -2.977, "RPBE": -2.051}, {"member": "no strain", "r²SCAN+rVV10": -3.085, "PBEsol": -3.026, "RPBE": -2.074}, {"member": "1.5% of biaxial tension", "r²SCAN+rVV10": -3.124, "PBEsol": -3.064, "RPBE": -2.111}, {"member": "3% of biaxial tension", "r²SCAN+rVV10": -3.157, "PBEsol": -3.099, "RPBE": -2.158}], "agreement": {"margin": 0.02, "all methods": {"on_each_member's_sign": {"agree": 5, "disagree": 0}, "on_each_pair's_order": {"agree": 8, "disagree": 0, "too_close_to_tell": 2}}, "PBEsol against r²SCAN+rVV10": {"on_each_member's_sign": {"agree": 5, "disagree": 0}, "on_each_pair's_order": {"agree": 9, "disagree": 0, "too_close_to_tell": 1}, "mean_difference": 0.0564, "mean_absolute_difference_as_percent_of_the_mean_size": 1.8, "mean_absolute_difference_in_changes_between_members_as_percent_of_their_mean_size": 6.6}, "RPBE against r²SCAN+rVV10": {"on_each_member's_sign": {"agree": 5, "disagree": 0}, "on_each_pair's_order": {"agree": 8, "disagree": 0, "too_close_to_tell": 2}, "mean_difference": 0.996, "mean_absolute_difference_as_percent_of_the_mean_size": 32.3, "mean_absolute_difference_in_changes_between_members_as_percent_of_their_mean_size": 29.5}}}]}